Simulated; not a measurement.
{"formula": "C3H3F3NNaO3S", "space_group": "Pnma", "property": "band gap", "method": {"name": "HSE06, without phonons or spin–orbit coupling, but for the values that name the coupling", "program": "dft"}, "notes": ["Coordinates of k are in the reciprocal axes of the conventional cell."], "structure": {"cell": {"a": 19.853, "b": 7.503, "c": 4.81}, "sites": [["Na", "4a", 0, 0, 0], ["C", "4c", 0.1157, 0.25, 0.3592], ["C", "4c", 0.1674, 0.25, 0.5695], ["C", "4c", 0.3328, 0.25, 0.8653], ["O", "4c", 0.4606, 0.25, 0.7554], ["O", "8d", 0.0776, 0.5866, 0.6653], ["N", "4c", 0.0749, 0.25, 0.1881], ["H", "4c", 0.2166, 0.25, 0.4703], ["H", "8d", 0.1617, 0.1314, 0.6983], ["S", "4c", 0.4195, 0.25, 0.0056], ["F", "4c", 0.2873, 0.25, 0.0716], ["F", "8d", 0.1781, 0.6055, 0.2084]], "relaxed_in": "r²SCAN+rVV10", "starting_structure": "a measured one from the Crystallography Open Database"}, "values": {"band_gap_eV": 7.76, "gap_type": "indirect", "valence_top_at": "zone-boundary point k = (0, 0, 0.5)", "conduction_bottom_at": "zone-boundary point k = (0.5, 0, 0)", "least_direct_gap_eV": 7.99, "least_direct_gap_at": "zone-boundary point k = (0, 0, 0.5)", "band_gap_with_spin_orbit_eV": 7.76}, "ground_state": {"method": "r²SCAN+rVV10", "program": "dft", "energy_above_hull_meV_per_atom": 282, "band_gap_eV": 6.41, "magnetic_order": "none"}, "notes_on_the_results": {"notes": ["Spin–orbit coupling doesn't change the gap in r²SCAN on this structure, and so is taken not to change HSE06's.", "The remaining notes are on the crystal's structure and ground state.", "Its volume ends 5% smaller than in the measured structure from which it began. The calculation leaves out thermal and zero-point expansion."], "on_the_method": {"known_error": "In our tests on 19 crystals other than halides to which it gave over 6 eV, HSE06 missed the measured gap, mostly an edge of absorption, by 0.65 eV on average, and was usually too narrow."}}, "run_times": {"this_property": ["HSE06 single point with band energies (60 atoms, 12 k-points, bands at 8 k-points): 36 s on 32 vCPUs (AMD EPYC).", "r²SCAN single point, 2 runs (60 atoms): 10 s (18 k-points) and 20 s (72 k-points) on 16 vCPUs (AMD EPYC).", "r²SCAN single point with band energies, 3 runs (60 atoms, 18 k-points): from 15 s (bands at 10 k-points) to 25 s (bands at 39 k-points) on 16 vCPUs (AMD EPYC), summing to 60 s.", "r²SCAN+SOC single point with band energies (60 atoms, 18 k-points, with a search for the band edges over many further k-points): 51 s on 16 vCPUs (AMD EPYC).", "Together these used 57 vCPU-minutes.", "Of these, the runs added for a study of the band edges with spin–orbit coupling (methods run: r²SCAN, r²SCAN+SOC) used 38 vCPU-minutes.", "A calculation may also rest on runs that weren't added for it."]}}